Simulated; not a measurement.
{"formula": "SrNbF7", "space_group": "P2_1/m", "property": "spin–orbit splittings at the band edges", "method": {"name": "r²SCAN with spin–orbit coupling", "program": "dft", "known_error": "In our tests on 11 semiconductors with no atom heavier than tellurium, r²SCAN's split-off energies were typically 5% under the measured ones (in Carrier and Wei, arXiv:cond-mat/0403409), while its gaps are usually too narrow, and its spin splittings have had only one test against measurement (Sakano et al., arXiv:1205.3005)."}, "notes": ["The bands, and so the gap, were made self-consistent with spin–orbit coupling, with no atom moved.", "The crystal has an inversion, which with time reversal keeps every level twofold, so no band's spins are split.", "Coordinates of k are in the reciprocal axes of the conventional cell.", "The remaining notes are on the crystal's structure and ground state.", "The gap of a halide in r²SCAN is typically 25 to 35% too narrow, by our tests."], "structure": {"cell": {"a": 4.872, "b": 7.216, "c": 6.716, "beta": 94.32}, "sites": [["Sr", "2e", 0.0312, 0.25, 0.3193], ["Nb", "2e", 0.4642, 0.25, 0.783], ["F", "2e", 0.1667, 0.25, 0.9546], ["F", "2e", 0.5812, 0.25, 0.5055], ["F", "2e", 0.6491, 0.25, 0.0525], ["F", "4f", 0.1908, 0.0756, 0.6418], ["F", "4f", 0.325, 0.5267, 0.2153]], "relaxed_in": "r²SCAN", "starting_structure": "a calculated one from the Open Quantum Materials Database"}, "values": {"r²SCAN_gap_without_the_coupling_eV": 5.35, "r²SCAN_gap_with_the_coupling_eV": 5.35, "valence_top_at": "Γ", "conduction_bottom_at": "near k = (0.5, 0.25, −0.5)", "valence_spin_splitting_meV": 0, "valence_spin_splitting_coefficient_α_eV_Å": 0, "conduction_spin_splitting_meV": 0, "conduction_spin_splitting_coefficient_α_eV_Å": 0}, "ground_state": {"method": "r²SCAN", "program": "dft", "energy_above_hull_meV_per_atom": 0, "magnetic_order": "none"}, "notes_on_the_results": {"notes": ["Without the coupling, neither edge is a threefold level that lies clear of the other bands, so no split-off energy is given."]}, "run_times": {"this_property": ["r²SCAN+SOC single point with band energies (18 atoms, 40 k-points, with a search for the band edges over many further k-points): 11 s on 16 vCPUs (AMD EPYC)."]}}